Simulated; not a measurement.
{"formula": "CaBi2", "space_group": "Cmcm", "property": "relaxed structure and ground state", "method": {"name": "vdW-DF2", "program": "VASP 6.6.1", "in_general": "The crystal is relaxed with density functional theory in VASP, a plane-wave PAW code, using vdW-DF2, a nonlocal van der Waals functional, with spin. DFT starts from a learned potential's guess (PET-MAD or PET-OMat) where that lies near the starting structure, and from the starting structure too where the guess goes far. A few collinear magnetic orders are tried wherever a moment survives, and the relaxation keeps the starting symmetry unless such an order lowers it. All this is at 0 K, for perfectly ordered crystals, without zero-point energy, spin–orbit coupling or a Hubbard U. VASP gives the energies, forces and stresses, and our own optimiser moves the atoms and the cell, with the stress corrected for the finite cutoff."}, "values": {"volume_Å3_per_atom": 34.64, "density_g_per_cm3": 7.32, "formation_energy_eV_per_atom": -0.484, "band_gap_eV": 0.0, "magnetic_order": "none"}, "structure": {"cell": {"a": 4.851, "b": 18.024, "c": 4.754}, "sites": [["Ca", "4c", 0, 0.1018, 0.25], ["Bi", "4c", 0, 0.4376, 0.25], ["Bi", "4c", 0, 0.7396, 0.25]], "relaxed_in": "vdW-DF2", "starting_structure": "a measured one from the Crystallography Open Database", "before_relaxation": {"space_group": "Cmcm", "cell": {"a": 4.697, "b": 17.069, "c": 4.613}, "sites": [["Ca", "4c", 0, 0.0974, 0.25], ["Bi", "4c", 0, 0.4342, 0.25], ["Bi", "4c", 0, 0.7449, 0.25]]}}, "measured": ["Measured at an unlisted temperature: a = 4.697 Å, b = 17.069 Å and c = 4.613 Å (Winiarski et al., Physical Chemistry Chemical Physics, 2016; COD 7226121). The relaxed volume is 12.4% larger. In the measured cell, the relaxed fractional coordinates put every atom within 0.09 Å of its measured place. One Ca atom's 2 nearest Ca in the measured crystal lie at a mean of 4.05 Å, and in the relaxed one the same atoms lie at a mean of 4.37 Å. Either the calculation or the measurement may be at fault, since published coordinates are often much less sure than the cell."], "notes_on_the_results": {"notes": ["Relaxed CaBi₂: space group Cmcm, 6 atoms in the primitive cell, 34.64 Å³ per atom, 7.32 g/cm³", "Neighbours: Ca has 10 Bi (6 at 3.47, 2 at 3.72 and 2 at 3.83 Å). Bi1 has 2 Bi at 3.27 Å and 6 Ca (4 at 3.47 and 2 at 3.83 Å). Bi2 has 4 Bi at 3.42 Å and 4 Ca (2 at 3.47 and 2 at 3.72 Å).", "Formation energy: −0.484 eV per atom, from fcc Ca (space group Fm-3m) and rhombohedral Bi (space group R-3m).", "Magnetism: no moments survive from a start with parallel spins.", "Band gap (vdW-DF2): none, so it is a metal. The density of states at the Fermi level, averaged over about 0.1 eV, is 0.34 per eV per atom."]}, "run_times": {"this_calculation": ["VASP, vdW-DF2 single point (6 atoms, 20 k-points, spin-polarised, light settings): 45 s on 16 vCPUs (AMD EPYC).", "The learned potential PET-OMat, finite-difference Hessian to precondition DFT's relaxation, 3 runs (6 atoms): 9 to 12 s each on 4 vCPUs (Intel Xeon), summing to 31 s.", "VASP, vdW-DF2 relaxation, 3 runs (6 atoms): from 2.7 min (100 k-points, 3 steps) to 4.7 min (224 k-points, 4 steps) on 16 vCPUs, summing to 11 min.", "VASP, vdW-DF2 single point with band energies (6 atoms, 224 k-points, bands at 102 k-points): 2.3 min on 16 vCPUs (Intel Xeon).", "Together these used 3.7 vCPU-hours."]}}